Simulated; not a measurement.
{"material": "amorphous SiO₂/largely crystalline HfO₂ with an oxide layer of 50% Po and 50% Th", "family": "dipole layers between amorphous silica and largely crystalline hafnia", "design": {"dopant": "Th", "codopant": "Po", "share": 50}, "added_cations_1e14_per_cm2": {"Po": 3.63, "Th": 3.63}, "method": "Learned potentials made this structure. NEP89 quenched the two films, and PET-MAD relaxed them, and then, with every mass set to 25 u, melted the middle of the stack at 5000 K, held it at 3200 K for 4.5 ps, cooled it to 1400 K in 9 ps and then to 100 K, and relaxed it. r²SCAN at 500 eV (PAW, Γ point, dipole correction) then relaxed it for up to 12 steps, towards 0.12 eV/Å. Atoms tagged 0 stayed where the potentials put them, and those tagged 2 moved as one body. The undoped stacks' and crystalline oxides' values were calculated beforehand in the DFT code, with the same PAW files. A threshold shift is the vacuum step of a blank, which is the same stack with a layer of HfO₂, less this stack's.", "check_against_measurements": "This method missed its check: for six elements, differences between mean shifts were 0.32 V off, where 0.25 was allowed and predicting no change gives 0.44. That supports a large change's direction, and not its size. The other quantities are unchecked. No measured shift was compared for Po. No measured shift was compared for Th.", "limits": "There is no silicon channel, gate metal or fixed charge, and the layer was put at the interface by hand. The potentials have no explicit long-range electrostatics. PET-MAD's energies favour large dipoles more than r²SCAN's do, so it probably exaggerates differences between layers. The slab's free faces can set its gap. The melt's height is fixed by an assumed volume for each oxide, which the added thickness mostly repeats.", "note": "This is one small glass. Its step scatters from glass to glass by 0.6 to 1.2 V, depending on the layer, so only the mean of many is a prediction. A state's shares are as the DFT code divides it among the atoms, and another division would give other shares.", "zero_of_the_shifts": "The blank only adds HfO₂ to HfO₂, which should shift nothing, yet its vacuum step lies 0.26 ± 0.05 V from that of the stack with no layer, for an unknown cause. So the zero of these shifts is unsure by about that much, and those from the blank were mostly more negative than the measured ones.", "threshold_shift_of_all_cells_V": {"mean": -0.834, "standard_error": 0.07, "cells": 127, "mean_from_the_stack_with_no_layer": -0.569}, "r2SCAN": {"vacuum_step_hafnia_less_silica_eV": -1.051, "slab_gap_eV": 3.29, "highest_filled_state_shares": {"O": 0.92, "Si": 0.02, "Hf": 0.0, "Po": 0.0, "Th": 0.05}, "lowest_empty_state_shares": {"O": 0.48, "Si": 0.02, "Hf": 0.02, "Po": 0.46, "Th": 0.02}, "threshold_shift_V": -0.095, "largest_force_left_eV_per_angstrom": 0.392, "dopants": {"Po": {"effective_coordination_number": 3.7, "oxygen_bond_angstrom": 2.1, "share_of_its_oxygens_on_Si": 0.38, "share_of_its_oxygens_on_Hf": 0.46}, "Th": {"effective_coordination_number": 6.12, "oxygen_bond_angstrom": 2.351, "share_of_its_oxygens_on_Si": 0.5, "share_of_its_oxygens_on_Hf": 0.41}}, "Si_O_Si_bridges": 37, "oxygens_on_one_Si": 23, "O_O_bonds": 0}, "structure_from_the_learned_potentials": {"cell_angstrom": [10.5, 10.5, 30.0], "elements": "O O O O O O O O O Si O O Si Si O Si Si Si O O O O O O O Si O O O O O Si O O O O O O O O O O Si Si Si O Si O O O Si O O O Si Si O O Si Si Si O Si O Si Si O O Si O Si Si O Hf O O Hf Hf Hf O O Hf Hf O O O O Hf O O O O Hf Hf Hf Hf Hf O O O O Hf Hf O O O Hf O Hf O O O Hf Hf O O Hf O O Hf O Hf O O O Hf Hf O O O O O O Hf O O O O O O O O O O O O O Po Th Th O O Th O O O O Po O O Po O Th O O Po O O", "tags": "011011101101010001010010001001110010000111001101111111010001000001001111211122121221111211221111112221122222122211212222221212211111221222121111111111111111111111111111", "positions_angstrom": [[2.528, 2.356, 7.967], [3.011, 8.632, 10.694], [0.216, 5.571, 13.226], [9.384, 2.866, 5.694], [9.269, 4.166, 16.146], [7.342, 2.702, 14.945], [5.345, 8.212, 18.743], [5.701, 1.542, 8.352], [1.245, 0.793, 12.638], [2.904, 7.14, 9.936], [9.777, 0.232, 5.963], [4.071, 5.352, 14.025], [1.121, 2.605, 8.741], [0.962, 10.221, 13.93], [4.651, 5.591, 5.424], [5.046, 5.304, 8.578], [5.757, 1.38, 6.739], [9.284, 9.488, 9.967], [10.267, 6.33, 7.779], [1.825, 8.906, 13.656], [6.161, 8.542, 8.081], [0.676, 4.146, 8.584], [5.468, 9.008, 10.718], [8.3, 8.687, 6.412], [2.06, 7.514, 8.565], [2.782, 2.344, 6.348], [7.69, 9.677, 10.126], [6.246, 7.569, 5.638], [6.214, 5.723, 7.546], [2.294, 6.227, 11.098], [10.05, 0.066, 10.834], [7.716, 4.215, 15.52], [2.756, 3.814, 5.66], [6.211, 10.37, 6.265], [6.793, 2.088, 10.746], [10.495, 1.789, 7.899], [9.468, 9.701, 8.418], [2.093, 6.323, 6.255], [4.251, 1.66, 6.126], [4.172, 2.01, 10.44], [1.109, 2.13, 10.313], [7.235, 7.116, 9.995], [6.706, 8.83, 6.584], [8.045, 3.649, 6.28], [4.214, 9.0, 11.705], [1.509, 0.494, 15.254], [3.29, 5.213, 6.243], [8.24, 4.798, 13.928], [9.61, 2.257, 12.21], [4.426, 6.542, 9.507], [0.219, 1.376, 11.48], [5.557, 4.032, 9.435], [8.44, 6.588, 12.221], [3.301, 2.708, 20.324], [1.117, 7.121, 7.293], [9.243, 6.044, 13.569], [1.428, 1.684, 5.699], [7.371, 4.934, 5.452], [9.78, 4.975, 8.546], [2.986, 6.78, 16.737], [6.162, 5.963, 5.941], [6.855, 2.518, 6.304], [9.676, 9.382, 6.847], [8.59, 4.231, 7.72], [10.389, 1.69, 6.267], [6.579, 8.577, 9.661], [3.717, 4.89, 7.773], [0.492, 8.458, 6.602], [8.681, 6.747, 10.642], [9.23, 5.372, 10.007], [5.608, 2.419, 9.727], [0.214, 4.33, 19.714], [3.604, 9.092, 24.576], [3.823, 4.262, 19.095], [6.559, 7.905, 14.37], [0.175, 5.366, 21.007], [1.855, 2.692, 24.146], [1.855, 7.941, 24.143], [8.263, 9.052, 14.831], [7.106, 6.652, 24.512], [3.479, 9.792, 16.91], [3.604, 5.277, 23.045], [5.355, 7.94, 24.144], [5.644, 3.21, 19.628], [7.075, 10.366, 13.867], [9.861, 10.031, 14.055], [7.195, 5.465, 20.852], [0.108, 0.027, 23.045], [2.826, 2.727, 14.979], [3.673, 5.5, 20.829], [0.102, 3.842, 24.569], [5.354, 9.407, 22.756], [1.791, 1.374, 20.412], [5.194, 1.454, 20.449], [5.38, 6.931, 20.413], [2.773, 1.22, 16.764], [7.262, 8.794, 18.584], [8.347, 7.215, 18.424], [0.106, 6.653, 24.512], [3.606, 1.402, 24.518], [1.855, 4.156, 22.754], [8.855, 1.147, 20.316], [3.694, 9.41, 18.921], [8.857, 9.411, 22.752], [1.857, 1.43, 22.564], [8.858, 6.682, 22.558], [8.855, 2.69, 24.139], [0.106, 9.094, 24.57], [7.22, 4.382, 19.039], [7.102, 3.841, 24.565], [5.352, 1.428, 22.558], [7.106, 1.401, 24.509], [8.952, 6.797, 20.32], [1.917, 6.796, 20.275], [5.355, 6.679, 22.56], [0.205, 2.747, 20.074], [5.353, 2.691, 24.139], [8.854, 4.159, 22.751], [8.86, 1.431, 22.556], [0.104, 5.276, 23.044], [1.857, 6.678, 22.56], [7.105, 0.024, 23.043], [0.119, 0.264, 20.911], [3.605, 3.844, 24.572], [2.63, 7.43, 18.232], [7.104, 5.276, 23.044], [3.605, 0.026, 23.049], [6.985, 3.84, 17.088], [7.028, 0.591, 20.988], [9.17, 7.283, 14.599], [9.1, 1.193, 16.339], [8.029, 2.507, 19.126], [1.858, 9.405, 22.752], [8.856, 7.943, 24.14], [1.073, 2.437, 17.184], [3.605, 6.651, 24.516], [0.105, 1.402, 24.516], [5.352, 4.157, 22.749], [3.578, 0.174, 20.864], [7.105, 9.092, 24.569], [2.242, 0.489, 18.679], [4.984, 1.083, 15.882], [5.46, 5.564, 18.92], [1.657, 4.889, 19.142], [4.364, 7.893, 12.904], [8.401, 10.42, 18.811], [4.166, 10.417, 12.598], [5.966, 6.154, 13.519], [4.873, 9.449, 15.121], [7.494, 1.793, 12.822], [6.428, 5.346, 15.368], [7.12, 9.478, 16.516], [2.111, 6.677, 13.415], [9.29, 4.894, 19.129], [5.284, 2.642, 13.142], [0.204, 7.75, 20.169], [9.71, 7.984, 10.412], [3.588, 1.946, 12.398], [4.202, 7.523, 15.942], [5.346, 0.316, 18.8], [4.383, 3.804, 15.701], [3.524, 8.044, 20.526], [7.06, 1.411, 17.131], [1.819, 6.597, 15.648], [3.844, 2.793, 17.587], [10.442, 2.521, 15.578], [7.219, 8.042, 20.543], [3.52, 5.218, 17.079]]}, "structure_after_r2SCAN": {"cell_angstrom": [10.5, 10.5, 30.0], "elements": "O O O O O O O O O Si O O Si Si O Si Si Si O O O O O O O Si O O O O O Si O O O O O O O O O O Si Si Si O Si O O O Si O O O Si Si O O Si Si Si O Si O Si Si O O Si O Si Si O Hf O O Hf Hf Hf O O Hf Hf O O O O Hf O O O O Hf Hf Hf Hf Hf O O O O Hf Hf O O O Hf O Hf O O O Hf Hf O O Hf O O Hf O Hf O O O Hf Hf O O O O O O Hf O O O O O O O O O O O O O Po Th Th O O Th O O O O Po O O Po O Th O O Po O O", "tags": "011011101101010001010010001001110010000111001101111111010001000001001111211122121221111211221111112221122222122211212222221212211111221222121111111111111111111111111111", "positions_angstrom": [[2.528, 2.356, 7.967], [2.962, 8.513, 10.671], [0.289, 5.461, 13.053], [9.384, 2.866, 5.694], [9.358, 3.579, 15.973], [7.565, 2.373, 14.568], [5.422, 7.787, 18.459], [5.701, 1.542, 8.352], [1.336, 0.537, 12.382], [2.908, 7.053, 9.894], [9.777, 0.232, 5.963], [4.19, 4.874, 13.72], [1.121, 2.605, 8.741], [0.984, 9.876, 13.571], [4.651, 5.591, 5.424], [5.046, 5.304, 8.578], [5.757, 1.38, 6.739], [9.218, 9.5, 9.951], [10.267, 6.33, 7.779], [1.776, 8.527, 13.32], [6.161, 8.542, 8.081], [0.676, 4.146, 8.584], [5.376, 9.094, 10.636], [8.3, 8.687, 6.412], [2.06, 7.514, 8.565], [2.782, 2.344, 6.348], [7.625, 9.684, 10.116], [6.246, 7.569, 5.638], [6.214, 5.723, 7.546], [2.348, 6.022, 10.967], [9.83, 0.198, 10.783], [7.828, 3.83, 15.306], [2.756, 3.814, 5.66], [6.211, 10.37, 6.265], [6.919, 2.165, 10.628], [10.495, 1.789, 7.899], [9.468, 9.701, 8.418], [2.093, 6.323, 6.255], [4.251, 1.66, 6.126], [4.264, 1.95, 10.444], [1.118, 2.114, 10.298], [7.193, 7.133, 10.071], [6.706, 8.83, 6.584], [8.045, 3.649, 6.28], [4.167, 8.877, 11.66], [1.496, 0.052, 14.959], [3.29, 5.213, 6.243], [8.387, 4.759, 13.96], [9.735, 2.189, 12.322], [4.465, 6.57, 9.468], [0.252, 1.333, 11.448], [5.55, 4.045, 9.444], [8.469, 6.525, 12.244], [3.437, 2.28, 20.046], [1.117, 7.121, 7.293], [9.387, 5.992, 13.546], [1.428, 1.684, 5.699], [7.371, 4.934, 5.452], [9.78, 4.975, 8.546], [3.006, 6.308, 16.476], [6.162, 5.963, 5.941], [6.855, 2.518, 6.304], [9.676, 9.382, 6.847], [8.59, 4.231, 7.72], [10.389, 1.69, 6.267], [6.515, 8.566, 9.667], [3.717, 4.89, 7.773], [0.492, 8.458, 6.602], [8.664, 6.752, 10.668], [9.208, 5.396, 9.991], [5.637, 2.432, 9.706], [0.324, 3.916, 19.385], [3.718, 8.65, 24.267], [3.936, 3.833, 18.792], [6.685, 7.469, 14.383], [0.286, 4.932, 20.69], [1.969, 2.249, 23.837], [1.969, 7.498, 23.834], [8.421, 8.97, 14.711], [7.22, 6.209, 24.203], [3.57, 9.423, 16.622], [3.718, 4.834, 22.736], [5.469, 7.497, 23.835], [5.759, 2.712, 19.195], [7.06, 9.922, 13.583], [9.862, 9.812, 13.552], [7.328, 5.007, 20.556], [0.222, -0.415, 22.736], [2.901, 2.272, 14.676], [3.771, 5.072, 20.516], [0.216, 3.4, 24.26], [5.467, 8.965, 22.447], [1.893, 0.967, 20.131], [5.28, 1.032, 20.171], [5.457, 6.509, 20.123], [2.727, 0.798, 16.494], [7.343, 8.376, 18.335], [8.425, 6.801, 18.142], [0.22, 6.21, 24.203], [3.72, 0.96, 24.209], [1.969, 3.714, 22.445], [8.97, 0.714, 20.023], [3.777, 8.983, 18.635], [8.971, 8.968, 22.443], [1.971, 0.987, 22.255], [8.972, 6.239, 22.249], [8.969, 2.247, 23.83], [0.22, 8.652, 24.261], [7.343, 3.97, 18.757], [7.216, 3.398, 24.256], [5.465, 0.986, 22.249], [7.22, 0.958, 24.2], [9.063, 6.376, 20.028], [2.01, 6.368, 19.983], [5.469, 6.236, 22.251], [0.337, 2.341, 19.766], [5.467, 2.248, 23.83], [8.968, 3.717, 22.442], [8.974, 0.989, 22.247], [0.218, 4.833, 22.735], [1.971, 6.236, 22.252], [7.219, -0.418, 22.734], [0.238, -0.155, 20.608], [3.719, 3.401, 24.262], [2.724, 7.026, 17.951], [7.218, 4.834, 22.735], [3.719, -0.417, 22.74], [7.042, 3.385, 16.807], [7.134, 0.168, 20.675], [9.393, 7.231, 14.574], [8.987, 0.393, 15.813], [8.18, 2.108, 18.856], [1.972, 8.962, 22.443], [8.97, 7.5, 23.831], [0.947, 1.839, 16.881], [3.718, 6.209, 24.207], [0.219, 0.959, 24.206], [5.466, 3.715, 22.44], [3.685, -0.262, 20.554], [7.219, 8.65, 24.26], [2.319, 0.066, 18.403], [5.141, 0.794, 15.67], [5.582, 5.13, 18.655], [1.766, 4.467, 18.817], [4.463, 7.713, 12.754], [8.5, 10.004, 18.518], [4.066, 10.241, 12.602], [6.122, 5.816, 13.418], [5.0, 9.043, 14.886], [7.582, 1.347, 12.541], [6.415, 4.84, 15.163], [7.024, 9.155, 16.33], [2.291, 6.344, 13.313], [9.406, 4.492, 18.803], [5.408, 2.226, 13.086], [0.304, 7.334, 19.898], [9.656, 8.024, 10.446], [3.63, 1.801, 12.369], [4.071, 7.099, 15.522], [5.45, -0.108, 18.523], [4.508, 3.327, 15.434], [3.613, 7.617, 20.247], [7.037, 0.993, 16.968], [1.778, 6.043, 15.492], [3.776, 2.373, 17.29], [10.341, 1.924, 15.265], [7.304, 7.613, 20.27], [3.686, 4.818, 16.814]]}, "run_times": ["melt and quench of 2 cells with the learned potential PET-MAD, 64 runs (168 atoms): 4,283 to 6,099 s each on 4 vCPUs (AMD EPYC).", "r²SCAN relaxation, 128 runs (168 atoms): 510 to 3,477 s each on 16 vCPUs (AMD EPYC, Intel Xeon).", "HSE06 single point, 4 runs (168 atoms): 760 to 1,526 s each on 16 vCPUs (AMD EPYC, Intel Xeon)."]}